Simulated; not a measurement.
{"formula": "CuSeO4", "space_group": "C2/c", "property": "magnetic ordering temperature, exchange couplings and magnons", "method": {"name": "r²SCAN+U (U = 3 eV on Cu) fit to collinear orders' energies, with a classical Monte Carlo", "program": "The DFT code and UppASD 6.0.2", "known_error": "Our tests had too few crystals with such spins to give its error."}, "notes": ["The couplings are from the energies of collinear orders, with the relaxed crystal held. 16 runs were made, in cells of up to 24 atoms. The k-meshes have 30 to 63 points.", "Without a U, this fit gave KCuF₃ five times its measured temperature, so with spins on Cu its temperatures may be far too high.", "The Curie–Weiss temperature is much rougher than an ordering temperature, and can have the wrong sign where couplings compete.", "A coupling's neighbours are the number of such pairs that an atom of its first site has, on average.", "With the same couplings, quantum spins S would have mean-field and Curie–Weiss temperatures (S + 1)/S times as large as these classical ones.", "With a U the couplings and magnons may still be too strong. Classical spins order too low, which can hide that in the temperature.", "The remaining notes are on the crystal's structure and ground state.", "In our tests on ten oxides and oxychlorides of divalent Cu, the gap in r²SCAN with a U missed measured ones by 0.4 eV on average, and was from 1.0 too narrow to 0.4 too wide.", "r²SCAN+U can choose the wrong magnetic order, or give one to a crystal that really has none."], "caution": "Some of these results are doubtful; see the notes after them.", "structure": {"cell": {"a": 7.907, "b": 5.659, "c": 7.676, "beta": 96.25}, "sites": [["Cu", "4c", 0.25, 0.25, 0], ["Se", "4e", 0, 0.0766, 0.25], ["O", "8f", 0.0232, 0.2416, 0.0766], ["O", "8f", 0.1762, 0.0812, 0.7857]], "relaxed_in": "r²SCAN+U (U = 3 eV on Cu)", "starting_structure": "a calculated one from the Alexandria database"}, "values": {"curie_temperature_K": 13, "mean_field_temperature_K": 17, "curie_weiss_temperature_K": 17, "model_keeps_the_order": true, "magnon_bandwidth_meV": 15, "spin_wave_stiffness_meV_Å2": 32, "exchange_stiffness_pJ_per_m": 0.15, "mean_spins_with_what_they_induce_μB": {"Cu": 1.0}, "chief_couplings": [{"pair": "Cu–Cu", "distance_Å": 4.77, "neighbours": 4, "J_meV": 0.64}, {"pair": "Cu–Cu", "distance_Å": 4.86, "neighbours": 2, "J_meV": 0.57}, {"pair": "Cu–Cu", "distance_Å": 4.86, "neighbours": 2, "J_meV": 0.02}, {"pair": "Cu–Cu", "distance_Å": 5.8, "neighbours": 2, "J_meV": 0.33}, {"pair": "Cu–Cu", "distance_Å": 7.68, "neighbours": 2, "J_meV": -0.03}]}, "ground_state": {"method": "r²SCAN+U", "program": "dft", "energy_above_hull_meV_per_atom": 13, "magnetic_order": "ferromagnetic"}, "notes_on_the_results": {"notes": ["They are fitted to E = −Σ J e·e over pairs of unit vectors, so a positive J favours parallel spins. There are 7 couplings, out to 7.7 Å, which take in those of longer bonds. Of the couplings, 2 are too small to tell from none, and taken as none. The fit has no separate term for one bond within that reach, at 7.69 Å, so its coupling is either missing or taken in by others. The fit misses the energies by 0.01 meV per spin, where those energies span 3.7 meV per spin.", "All of one atom's couplings add up to: Cu +4.32 meV.", "In the model this order is stable against every small turn, so no spiral, canting or other order lies lower.", "The magnons are from linear spin-wave theory without anisotropy. Their stiffness is the geometric mean of three principal values that run from 21 to 53 meV Å².", "The remaining notes are on the crystal's structure and ground state.", "The crystal lies 13 meV per atom above another structure of this formula, one from the Materials Project in space group Pnma."]}, "run_times": {"this_property": ["r²SCAN+U single point, 4 runs (spin-polarised): from 15 s (12 atoms, 63 k-points) to 34 s (24 atoms, 30 k-points) on 4 vCPUs (AMD EPYC), summing to 94 s.", "r²SCAN+U single point, 12 runs (24 atoms, spin-polarised): from 10 s (32 k-points) to 17 s (45 k-points) on 16 vCPUs (AMD EPYC), summing to 2.7 min.", "UppASD, classical Heisenberg Monte Carlo temperature scan with the model's ground state and spin waves (2 spins and 12 couplings per cell, supercells of some thousands of spins): 20 s on 16 vCPUs (AMD EPYC).", "Together these used 54 vCPU-minutes."]}}